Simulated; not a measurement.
{"formula": "EuCrO3", "space_group": "Pnma", "property": "plasma frequency and Fermi velocity", "method": {"name": "r²SCAN+U (U = 1 eV on Cr)", "program": "The DFT code and BoltzTraP2 26.3.1", "known_error": "In our tests on 28 metals, its plasma frequencies missed the measured ones by 13% in the median and were mostly too high, most of all in the magnets Fe and FeSn, at 1.7 and 2.6 times the measured."}, "notes": ["BoltzTraP2 interpolated the bands from 683 irreducible k-points. The sums over the Fermi surface are at 300 K, without spin–orbit coupling. The plasma frequency is Drude's, unscreened. All electrons are taken to have one mean free path λ, which isn't calculated. Correlations that make electrons heavier are left out.", "These figures depend on the U, and this method can leave a real Mott insulator metallic.", "These are the figures of the magnetic order that is given, and can change much with that order.", "The remaining notes are on the crystal's structure and ground state.", "r²SCAN can make the volume of a compound of divalent Eu 5% too small. It also binds trivalent Eu too weakly, by about 0.6 eV for each Eu atom beyond its usual error, in our test against measurement.", "r²SCAN+U can choose the wrong magnetic order, or give one to a crystal that really has none."], "caution": "Some of these results are doubtful; see the notes after them.", "values": {"plasma_frequency_eV": 0.48, "rms_fermi_velocity_1e5_m_per_s": 0.55, "resistivity_times_mean_free_path_1e-16_ohm_m2": 135, "lowest_plasma_frequency_eV": 0.38, "highest_plasma_frequency_eV": 0.56, "resistivity_times_mean_free_path_along_best_axis_1e-16_ohm_m2": 115, "resistivity_times_mean_free_path_along_worst_axis_1e-16_ohm_m2": 186, "spin_polarisation_of_current_percent": 90}, "structure": {"cell": {"a": 5.429, "b": 7.678, "c": 5.376}, "sites": [["Eu", "4c", 0.0394, 0.25, 0.496], ["Cr", "4a", 0, 0, 0], ["O", "4c", 0.4822, 0.25, 0.5751], ["O", "8d", 0.2006, 0.5377, 0.6999]], "relaxed_in": "r²SCAN+U (U = 1 eV on Cr)", "starting_structure": "a calculated one from the Materials Project"}, "ground_state": {"method": "r²SCAN+U", "program": "dft", "energy_above_hull_meV_per_atom": 0, "magnetic_order": "ferrimagnetic", "kind_of_order_is_decided_in_this_method": false}, "notes_on_the_results": {"notes": ["The plasma frequency is 0.56 eV along b, 0.47 along c and 0.38 along a, with a root mean square of 0.48.", "The resistivity times λ is 115 × 10⁻¹⁶ Ω m² along b, 124 along c and 186 along a, with a harmonic mean of 135.", "The mean plasma frequency is 0.47 eV for the majority spin and 0.11 eV for the minority spin, which add in squares. In these sums the two spins have 0.31 and 0.01 states per eV and atom, with root-mean-square velocities of 0.55 and 0.60 × 10⁵ m/s. With one relaxation time, the current's spin polarisation is 90%, in favour of the majority spin.", "r²SCAN+U puts europium's filled 4f states too high, so the real crystal may be a semiconductor, with no Fermi surface.", "The remaining notes are on the crystal's structure and ground state.", "Its Eu has a moment of about 6 μB, which marks it as trivalent, or nearly so. The real trivalent ion has no moment in its ground state, since its orbital moment, which is left out here, cancels its spin. r²SCAN+U also puts its one empty majority-spin 4f level at or just above the Fermi level, which closes any real gap or makes it far too narrow.", "The magnetic order is undecided, since the lowest states are too close to rank with confidence.", "In its magnetic order, a distortion shifts atoms by up to 0.01 Å, which is averaged out in the structure that is given.", "r²SCAN puts europium's filled 4f states too high, which often closes a gap, and then makes its magnetic order unreliable. In that functional the crystal's electrons nearly fill whole bands, so the real one may well be a semiconductor."]}, "run_times": {"this_property": ["r²SCAN+U single point with band energies, 9 runs (20 atoms, 392 k-points, spin-polarised): from 55 s (bands at 104 k-points) to 77 s (bands at 160 k-points) on 16 vCPUs (AMD EPYC), summing to 9.4 min.", "BoltzTraP2, band interpolation and Boltzmann transport, 3 runs (20 atoms, 16 bands): from 4 s (104 irreducible k-points) to 6 s (683 irreducible k-points) on 4 vCPUs (AMD EPYC), summing to 14 s.", "Together these used 2.5 vCPU-hours."]}}